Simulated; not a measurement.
{"step": "TiI4* + H* → TiI3* + HI*", "face": "Ti₅Si₃(0001)", "about": "Part of a network of reactions for the thermal atomic layer deposition of Ti5Si3 on itself. The slab was cut from the crystal at rev-vdW-DF2's lattice (a = 7.444, c = 5.105 Å), and is 7.7 Å thick, with its lowest 53% of atoms held and Si and Ti outermost. In rev-vdW-DF2 it had the lowest surface energy of 13 endings of 3 low-index faces that aren't polar, each in its smallest cell, at chemical potentials midway between those of the film's equilibria with its two neighbouring solids. It's a magnet in rev-vdW-DF2, with up to 0.3 μB on an atom, and the learned potentials that proposed its structures take no spin. In rev-vdW-DF2's tests of this slab with Cl, CO and an adatom, a finer k-mesh than the energies' moved an energy of adsorption by up to 0.005 eV (0.2%), and more held layers by 0.08 eV (3.8%), where the percentages are of those energies' mean size. The moments lie in the slab's held underside, and the calculated crystal has none. They vary by a few μB a cell with the method and the k-mesh, at little cost in energy. r²SCAN+rVV10 would make the clean slab a stronger magnet, and 10 meV an atom lower than without spin, but that state isn't used.", "method": "Plane-wave PAW DFT in our DFT code. rev-vdW-DF2 made the structures and vibrations, from starts that learned potentials proposed, and r²SCAN+rVV10, optB88-vdW and RPBE are single points on those structures. optB88-vdW is close kin to rev-vdW-DF2, so their agreement shows little, and RPBE has no dispersion, so it binds large fragments too weakly. A star marks what is adsorbed. Each fragment is alone in its cell on a clean face, where a film that grows is crowded and rough. Energies are electronic, with no zero-point energy unless they say so. The slab is Ti54Si36, with its lowest 48 atoms held, in a cell of 1.44 nm² by 27.5 Å, with a dipole correction. Its k-mesh is 2×2 shifted for structures and 3×3 shifted for energies, which are extrapolated from a Gaussian smearing of 0.2 eV. Each energy had a search for lower electronic states. rev-vdW-DF2's also tested for a magnet, and the other methods have spin only where it found one. Reactants and products are each at their lowest found, and apart, from runs that aren't among those timed here. For a metal complex that any cycle doses, a whole silane, H2, O2, O3 and N2O, that is only among the forms in which it lands from the gas.", "search": "The learned potential PET-MAD began 36 scans and 80 guesses with the bonds half made, and refined the lowest.", "known_errors": ["Against 9 binding energies of H, O and small molecules on Ru, Rh and Ir, derived from measurements, the mean absolute error was 0.33 eV (29% of the mean size) in rev-vdW-DF2, 0.49 (43%) in r²SCAN+rVV10, 0.33 (29%) in optB88-vdW and 0.29 (25%) in RPBE. In rev-vdW-DF2, all of them were too strong. RPBE's error is mostly that of NH₃ and two alkanes, which it binds too weakly or not at all. In rev-vdW-DF2, 7 differences between them of over 0.2 eV (0.61 on average) were 25% off, and 100% had the right sign. So rev-vdW-DF2 missed our pass mark (0.2 eV and 25%, with differences under 50% off and 85% right in sign). Trends between faces are barely tested. No measured case had a halogen, a precursor or a large ligand, or was on Mo or a compound.", "In all 26 whole reactions that were checked against tabulated enthalpies (of metal halides, carbonyls and RuO₄), all four methods put the way from the gaseous precursor to the film too far uphill, by a mean 1.6 to 1.9 eV a molecule (47% to 57% of the mean size). Their spread doesn't show this error, and how it's shared among the steps is unknown.", "A random 162 steps were searched again on PET-MAD alone, about three times as hard and from another seed. In rev-vdW-DF2 its top was over 0.1 eV lower (about 14% of a typical barrier) in 24, and that much higher in 11. Only 10 of the lower ones were converged saddles that lead to the products, and those were at most 0.5 eV lower.", "As a test of the program alone, VASP made r²SCAN+rVV10 single points on the same structures for 1099 steps of smaller fragments without spin. Its barriers differed from our DFT code's by a mean 0.004 eV (0.6% of their mean size), and by at most 0.03."], "outcome": "Its barrier is unknown, which doesn't show that the step is slow. The search with the potential found no path from these reactants to these products.", "reaction_energy_eV": {"rev-vdW-DF2": 1.26, "r²SCAN+rVV10": 1.37, "optB88-vdW": 1.31, "RPBE": 0.96, "range": "0.41 eV, 33% of their mean size (0.11 eV without RPBE)", "signs": "agree"}, "doubts": ["Some of these results are doubtful; see the notes after them."], "notes_on_the_results": {"doubts": ["TiI4* has no spin in r²SCAN+rVV10, which would make the slab a stronger magnet. Its energy includes rev-vdW-DF2's change with spin less the clean slab's, of -0.01 eV.", "TiI4* had the program's warning on its electronic state: unconfirmed state.", "H* has no spin in r²SCAN+rVV10, which would make the slab a stronger magnet. Its energy includes rev-vdW-DF2's change with spin less the clean slab's, of -0.03 eV.", "H* had the program's warning on its electronic state: changed order, unconfirmed state.", "TiI3* has no spin in r²SCAN+rVV10, which would make the slab a stronger magnet. Its energy includes rev-vdW-DF2's change with spin less the clean slab's, of -0.06 eV.", "HI* has no spin in r²SCAN+rVV10, which would make the slab a stronger magnet. Its energy includes rev-vdW-DF2's change with spin less the clean slab's, of -0.01 eV.", "HI* had the program's warning on its electronic state: unconfirmed state."]}, "run_times": ["a search for a fragment's poses with the learned potential PET-MAD (95 atoms): 1,483 s on 16 vCPUs (Intel Xeon).", "a search for a step's saddles with the learned potential PET-MAD (96 atoms): 2,341 s on 16 vCPUs (AMD EPYC)."]}